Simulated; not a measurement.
{"formula": "Zr2TiPd4As4", "space_group": "Pm", "property": "relaxed structure and formation energy", "method": {"name": "r²SCAN", "program": "dft", "known_error": "On compounds other than oxides and halides in our tests, it missed measured formation enthalpies by 0.06 eV per atom and volumes by 1.6% on average. Its competing phases and elements may have used any of our builds. Put on one zero, their energies agreed within 0.13 meV per atom in nine of ten, but about one magnetic run in fifty ended in another state."}, "notes": ["A learned potential took the relaxation's first steps, and DFT finished it. No distortion of lower symmetry was looked for, except any that an order of spins or orbitals brings, so the crystal may be unstable against one.", "The hull is built from a list of measured and predicted phases of these elements, in the same method. Most of those were relaxed by a learned potential and then loosely by DFT, which in a few left the potential's cell as it was.", "In our tests the cohesive energies of 22 transition metals missed by 0.4 eV per atom on average, and a compound carries its elements' errors in proportion.", "The states at the Fermi level are averaged over about 0.1 eV.", "A label such as Zr1 counts that element's sites, in the structure's order.", "Our list of phases has no other structure of this formula, so none was compared."], "values": {"formation_energy_eV_per_atom": -0.874, "energy_above_hull_meV_per_atom": 0, "cohesive_energy_eV_per_atom": 4.87, "band_gap_eV": 0.0, "states_at_fermi_level_per_eV_per_atom": 0.12, "unenhanced_sommerfeld_coefficient_mJ_per_K2_per_mol_of_atoms": 0.27, "density_g_per_cm3": 8.18, "volume_Å3_per_atom": 17.64, "magnetic_order": "none", "dimensions_of_bonding": 3, "is_polar": true, "nearest_neighbours_Å": {"Pd–As": 2.49, "Ti–As": 2.54, "Zr–As": 2.75}, "neighbours": {"Zr1": "5 As (2 at 2.77, 1 at 2.79 and 2 at 2.89 Å), 6 Pd (1 at 2.90, 4 at 2.98 and 1 at 3.25 Å), 2 Ti at 3.36 and 3.44 Å and 2 Zr at 3.54 Å", "Zr2": "5 As (2 at 2.75, 1 at 2.83 and 2 at 2.91 Å), 6 Pd at 2.90 to 3.20 Å and 2 Zr at 3.54 Å", "Ti": "5 As (1 at 2.54, 2 at 2.62 and 2 at 2.79 Å), 6 Pd at 3.00 to 3.23 Å and 2 Zr at 3.36 and 3.44 Å", "Pd1": "4 As (1 at 2.49, 2 at 2.55 and 1 at 2.61 Å), 2 Pd at 2.90 Å, 3 Zr (2 at 2.98 and 1 at 3.25 Å) and 1 Ti at 3.05 Å", "Pd2": "4 As (1 at 2.50, 2 at 2.55 and 1 at 2.77 Å), 2 Pd at 2.79 Å, 3 Zr (1 at 2.90 and 2 at 2.97 Å) and 1 Ti at 3.23 Å [PdAs₄ tetrahedron, uneven bonds, angles 98 to 117°]", "Pd3": "4 As (1 at 2.49, 2 at 2.55 and 1 at 2.77 Å), 2 Pd at 2.79 Å, 3 Zr (1 at 2.90 and 2 at 2.98 Å) and 2 Ti at 3.01 Å [PdAs₄ tetrahedron, uneven bonds, angles 98 to 117°]", "Pd4": "4 As (2 at 2.51, 1 at 2.53 and 1 at 2.60 Å), 2 Pd at 2.90 Å, 3 Zr (2 at 2.98 and 1 at 3.20 Å) and 2 Ti at 3.00 Å", "As1": "4 Pd (1 at 2.49, 2 at 2.55 and 1 at 2.77 Å), 1 Ti at 2.54 Å and 2 Zr at 2.91 Å", "As2": "4 Pd (1 at 2.50, 2 at 2.51 and 1 at 2.61 Å) and 3 Zr (2 at 2.75 and 1 at 2.79 Å)", "As3": "4 Pd (1 at 2.49, 2 at 2.55 and 1 at 2.60 Å), 3 Zr (2 at 2.77 and 1 at 2.83 Å) and 2 Ti at 2.79 Å", "As4": "4 Pd (1 at 2.53, 2 at 2.55 and 1 at 2.77 Å), 2 Ti at 2.62 Å and 2 Zr at 2.89 Å"}, "shortest_distances_of_other_pairs_Å": {"Ti–Ti": 3.88}, "lowest_mixture_of_other_formulas": [{"formula": "Zr3Pd4As4", "space_group": "Pm", "share_of_atoms": 0.63, "formation_energy_eV_per_atom": -0.934, "structure_is_from": "OQMD"}, {"formula": "TiAs", "space_group": "P6_3/mmc", "share_of_atoms": 0.182, "formation_energy_eV_per_atom": -1.06, "structure_is_from": "the Materials Project"}, {"formula": "Pd5As2", "space_group": "P6_3", "share_of_atoms": 0.118, "formation_energy_eV_per_atom": -0.376, "structure_is_by_analogy": true}, {"formula": "ZrPd5As", "space_group": "P4/mmm", "share_of_atoms": 0.071, "formation_energy_eV_per_atom": -0.662, "structure_is_from": "Alexandria"}], "energy_above_that_mixture_meV_per_atom": -2}, "structure": {"cell": {"a": 6.513, "b": 3.885, "c": 7.672, "beta": 90.69}, "sites": [["Zr", "1a", 0, 0, 0], ["Zr", "1b", 0.0837, 0.5, 0.3805], ["Ti", "1a", 0.5043, 0, 0.8716], ["Pd", "1a", 0.3985, 0, 0.2584], ["Pd", "1a", 0.9065, 0, 0.6294], ["Pd", "1b", 0.1805, 0.5, 0.7498], ["Pd", "1b", 0.6886, 0.5, 0.1276], ["As", "1a", 0.3263, 0, 0.5758], ["As", "1a", 0.794, 0, 0.3164], ["As", "1b", 0.296, 0.5, 0.0606], ["As", "1b", 0.7615, 0.5, 0.8051]], "relaxed_in": "r²SCAN", "before_relaxation": {"source": "a calculated one from the Open Quantum Materials Database", "space_group": "Pm", "cell": {"a": 6.522, "b": 3.911, "c": 7.722, "beta": 90.55}, "sites": [["Zr", "1a", 0, 0, 0], ["Zr", "1b", 0.0813, 0.5, 0.3774], ["Ti", "1a", 0.5046, 0, 0.8705], ["Pd", "1a", 0.3949, 0, 0.256], ["Pd", "1a", 0.9033, 0, 0.6294], ["Pd", "1b", 0.1836, 0.5, 0.7462], ["Pd", "1b", 0.6875, 0.5, 0.1286], ["As", "1a", 0.3282, 0, 0.5735], ["As", "1a", 0.7893, 0, 0.3174], ["As", "1b", 0.2966, 0.5, 0.0577], ["As", "1b", 0.7619, 0.5, 0.8043]]}}, "notes_on_the_results": {"notes": ["Through its 5 As, Zr1 shares edges with 4 Zr, 2 Ti and 6 Pd, and corners with 4 Ti and 8 Pd. Through its 5 As, Zr2 shares edges with 4 Zr and 6 Pd, and corners with 4 Ti and 8 Pd. Through its 5 As, Ti shares edges with 2 Zr, 2 Ti and 6 Pd, and corners with 8 Zr and 8 Pd. Through its 4 As, each Pd shares edges with 3 Zr, 1 to 2 Ti and 2 Pd, and corners with 3 to 5 Zr, 0 to 3 Ti and 8 Pd (Pd–As–Pd 99 to 130°).", "The formation energy is relative to ω-Zr (lower in r²SCAN than its usual form), ω-Ti (lower in r²SCAN than its usual form), fcc Pd (ferromagnetic in r²SCAN, unlike the real metal; the moments lower that metal by about 10 meV per Pd atom) and black As (not its usual form).", "No lower state came from starting with parallel or opposed spins.", "It has no gap, as the valence and conduction bands overlap, by at least 0.23 eV."]}, "run_times": {"relaxation_and_ground_state": ["The learned potential PET-MAD, first guess at the structure, which DFT may not use (11 atoms): 11 s on 4 vCPUs (Intel Xeon).", "r²SCAN single point, 5 runs (11 atoms): from 20 s (168 k-points, light settings) to 31 s (54 k-points, spin-polarised) on 4 vCPUs (AMD EPYC), summing to 2.1 min.", "r²SCAN single point, 8 runs: from 15 s (11 atoms, 168 k-points, spin-polarised, light settings) to 96 s (22 atoms, 96 k-points, spin-polarised, light settings) on 16 vCPUs, summing to 4.6 min.", "r²SCAN relaxation (11 atoms, 200 k-points, 5 steps): 15 s on 16 vCPUs (AMD EPYC).", "r²SCAN single point with band energies, 4 runs (11 atoms, 240 k-points): from 14 s (bands at 20 k-points) to 65 s (bands at 1,081 k-points) on 16 vCPUs (AMD EPYC), summing to 2.2 min.", "Together these used 2.0 vCPU-hours."]}}